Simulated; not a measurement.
{"formula": "Zr3AsN", "space_group": "Cmcm", "property": "electric field gradients and quadrupole couplings", "method": {"name": "r²SCAN", "program": "dft", "known_error": "In our tests on 74 crystals, 83 quadrupole couplings of various elements lay typically 10% from the measured ones, and within 25% four times in five, though small ones can be far off."}, "notes": ["The gradients are for atoms at rest. Vzz is the tensor's principal value of largest size. A coupling is the size of eQVzz/h, for the isotope's tabulated quadrupole moment Q (Stone, IAEA, INDC(NDS)-0833, 2021). A site's number counts its element's sites in the structure's order."], "caution": "Some of these results are doubtful; see the notes after them.", "structure": {"cell": {"a": 3.5, "b": 11.176, "c": 8.537}, "sites": [["Zr", "4c", 0, 0.0588, 0.25], ["Zr", "8f", 0, 0.3683, 0.0543], ["As", "4c", 0, 0.7457, 0.25], ["N", "4a", 0, 0, 0]], "relaxed_in": "r²SCAN", "starting_structure": "a calculated one from the Alexandria database"}, "values": {"sites": {"Zr1": {"Vzz_1e21_V_per_m2": 11.1, "asymmetry": 0.91, "isotope": "91Zr", "quadrupole_coupling_size_MHz": 47.2, "highest_NQR_line_MHz": 12.7}, "Zr2": {"Vzz_1e21_V_per_m2": 2.38, "asymmetry": 0.41, "isotope": "91Zr", "quadrupole_coupling_size_MHz": 10.1, "highest_NQR_line_MHz": 2.95}, "As": {"Vzz_1e21_V_per_m2": -4.69, "asymmetry": 0.17, "Vzz_axis": "along a", "isotope": "75As", "quadrupole_coupling_size_MHz": 35.3, "highest_NQR_line_MHz": 17.7}, "N": {"Vzz_1e21_V_per_m2": -1.71, "asymmetry": 0.81, "isotope": "14N", "quadrupole_coupling_size_MHz": 0.843, "highest_NQR_line_MHz": 0.802}}}, "ground_state": {"method": "r²SCAN", "program": "dft", "energy_above_hull_meV_per_atom": 0, "magnetic_order": "none"}, "notes_on_the_results": {"notes": ["By Löwdin's projections, As's p orbital along the axis of Vzz holds 1.29 electrons, and the two across it 1.28 each on average. These counts move charge from anions to cations, so they compare only between sites with like neighbours, and to about 0.03 electron. In our tests an imbalance of under 0.2 electron followed the gradient poorly.", "At Zr1, Zr2 and N, a coarser mesh of k-points may change the gradient by up to a quarter, or by 0.04 × 10²¹ V/m² where it is small.", "Where the asymmetry is near 1, Vzz's sign and axis say little."]}, "run_times": {"this_property": ["r²SCAN single point with electric field gradients, 2 runs (10 atoms): 10 s (1,080 k-points) and 20 s (2,430 k-points) on 16 vCPUs (AMD EPYC).", "r²SCAN single point (10 atoms, 576 k-points): 42 s on 4 vCPUs (AMD EPYC).", "Together these used 11 vCPU-minutes."]}}